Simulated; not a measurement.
{"formula": "Sr3FeSbO7", "space_group": "I4mm", "property": "magnetic ordering temperature, exchange couplings and magnons", "method": {"name": "r²SCAN linear response, with a classical Monte Carlo", "program": "The DFT code and UppASD 6.0.2", "known_error": "On insulators it came within a fifth of the measured ordering temperature for 10 of 16 in our first test, but within a quarter for only 3 of 11 in a second, where it gave 0.5 to 5 times the measured one."}, "notes": ["The spins are turned slightly, with all the electrons free to relax, and the energy is mapped on E = −Σ J e·e over pairs of unit vectors, so a positive J favours parallel spins.", "The magnons are from linear spin-wave theory without anisotropy.", "The response is on a k-mesh of 100 points, with 252 empty bands and a smearing of 0.05 eV.", "The response leaves out the U with which the crystal was relaxed.", "The Curie–Weiss temperature is much rougher than an ordering temperature, and can have the wrong sign where couplings compete.", "A coupling's neighbours are the number of such pairs that an atom of its first site has, on average.", "With the same couplings, quantum spins S would have mean-field and Curie–Weiss temperatures (S + 1)/S times as large as these classical ones.", "For Cr, Mn, Fe and Ni, r²SCAN's couplings are about 1.1 to 1.7 times too strong (judging by Alaei et al., arXiv:2504.15764). Classical spins order too low, which partly hides that in the temperature.", "An element's sites are numbered as they come in the structure.", "The values leave out spin–orbit coupling.", "The remaining notes are on the crystal's structure and ground state.", "In our tests on oxides, the gap in r²SCAN with a U missed measured ones by 0.5 eV on average, and was about as often too wide as too narrow.", "r²SCAN+U can choose the wrong magnetic order, or give one to a crystal that really has none."], "caution": "Some of these results are doubtful; see the notes after them.", "values": {"neel_temperature_K": 341, "mean_field_temperature_K": 769, "curie_weiss_temperature_K": -705, "model_keeps_the_order": true, "magnon_bandwidth_meV": 86, "fastest_magnon_speed_km_per_s": 37, "slowest_magnon_speed_km_per_s": 0.26, "mean_spins_with_what_they_induce_μB": {"Fe": 4.73}, "chief_couplings": [{"pair": "Fe–Fe", "distance_Å": 3.94, "neighbours": 4, "spins": "opposed", "J_meV": -47.4}, {"pair": "Fe–Fe", "distance_Å": 5.58, "neighbours": 4, "spins": "parallel", "J_meV": 0.7}, {"pair": "Fe–Fe", "distance_Å": 7.88, "neighbours": 4, "spins": "parallel", "J_meV": 1.4}]}, "structure": {"cell": {"a": 3.942, "c": 21.156}, "sites": [["Sr", "2a", 0, 0, 0], ["Sr", "2a", 0, 0, 0.1647], ["Sr", "2a", 0, 0, 0.3718], ["Fe", "2a", 0, 0, 0.5752], ["Sb", "2a", 0, 0, 0.7806], ["O", "2a", 0, 0, 0.4826], ["O", "2a", 0, 0, 0.6905], ["O", "2a", 0, 0, 0.8748], ["O", "4b", 0, 0.5, 0.085], ["O", "4b", 0, 0.5, 0.2858]], "relaxed_in": "r²SCAN+U (U = 2.5 eV on Fe)", "starting_structure": "a calculated one, made by putting other elements into a structure from the Materials Project or the Crystallography Open Database and relaxing it with the learned potential PET-OMat"}, "ground_state": {"method": "r²SCAN+U", "program": "dft", "energy_above_hull_meV_per_atom": 36, "magnetic_order": "antiferromagnetic"}, "notes_on_the_results": {"notes": ["In this calculation it is an insulator. The moment on O1 (0.16 μB) counts as induced, and not as a spin.", "All of one atom's couplings add up to: Fe +199 meV. In such a sum each counts as positive where it favours this order. The model fades them out between 7 and 14 Å, and each sum is of the faded ones, though the chief couplings are given whole. In the model, parallel spins lie 191 meV per spin above this order, with the structure held.", "In the model this order is stable against every small turn, so no spiral, canting or other order lies lower.", "In one direction its order has next to no stiffness, since its layers or chains are hardly coupled or since couplings cancel, and a lone layer or chain of such spins never quite orders. So the Monte Carlo's figure is only an estimate: the temperature at which the order spreads across the finite sample that was simulated, or across one of its layers. Whether and where the real crystal orders would depend on its anisotropy and on quantum fluctuations, which are left out."]}, "run_times": {"this_property": ["r²SCAN single point (24 atoms, 48 k-points, spin-polarised, light settings): 27 s on 4 vCPUs (AMD EPYC).", "r²SCAN single point with exchange couplings (24 atoms, 100 k-points, spin-polarised): 6.5 min on 16 vCPUs (AMD EPYC).", "UppASD, classical Heisenberg Monte Carlo temperature scan with the model's ground state and spin waves (2 spins and 68 couplings per cell, supercells of some thousands of spins): 25 s on 16 vCPUs (Intel Xeon).", "Together these used 1.9 vCPU-hours."]}}